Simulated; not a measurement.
{"formula": "KLa2AgS4", "space_group": "Cmcm", "property": "orbital make-up of the electronic states", "method": {"name": "r²SCAN+rVV10, with Löwdin's projections of the states", "program": "our DFT code", "known_error": "In our tests on 61 crystals, our DFT code and VASP agreed within 0.05 eV on a centre and 1 point on a share nine times in ten, but another choice of orbitals often changes a share by 10 to 60% of itself, and typically moves a centre by 0.1 eV, or by 0.3 for an early metal's d and 0.7 for a metal's p."}, "notes": ["Our DFT code projects the states on free atoms' orbitals, made orthogonal by Löwdin's method, and our own script averages over energy, so counts and shares are approximate.", "A shell's centre is the mean energy of the middle 80% of its filled states, over all its element's atoms, and its marks are the means around their 10% and 90% points. Its count includes its share of the bonds, so a formally empty shell has one too.", "Energies are from the valence-band top, and states are counted down to −12 eV, or −17 for K 3p, La 5d and S 3p. A shell may have gaps between its marks, so its centre is a mean and needn't be a level. Weight in a distant band can pull a mark far out, and the centre too.", "The shares of the highest filled and the lowest empty state are means over any states that are degenerate with them. Those within 0.3 eV can differ, since a flatter band nearby can outweigh that state.", "The rest of the states lies in shells that aren't named, such as most elements' outer s, or in no orbital, as between the atoms. Most metals' empty p shells aren't projected on, so their neighbours' counts and shares take in part of that weight.", "The d shell of La is wide enough to take in part of the neighbours' states, so its weight in the filled states can be too high.", "The f shell of La is empty in the free atom, so its count is mixed in from other states, and its weight in the filled states depends much on the projection.", "r²SCAN puts the empty f levels of La too low, so their share of the lowest empty states can be too high.", "The remaining notes are on the crystal's structure and ground state.", "r²SCAN+rVV10 puts Cu's and Ag's filled d levels too high, so such a compound's gap is typically 0.6 to 1.1 eV too narrow, and can close."], "values": {"filled_shells": {"K 3p": {"electrons_per_atom": 6.0, "centre_eV": -13.02, "lower_mark_eV": -13.1, "upper_mark_eV": -12.8}, "Ag 4d": {"electrons_per_atom": 9.8, "centre_eV": -3.46, "lower_mark_eV": -4.2, "upper_mark_eV": -1.1}, "La 5d": {"electrons_per_atom": 1.8, "centre_eV": null, "lower_mark_eV": null, "upper_mark_eV": -1.1}, "La 4f": {"electrons_per_atom": 0.2, "centre_eV": -1.26, "lower_mark_eV": -4.7, "upper_mark_eV": -0.3}, "S 3p": {"electrons_per_atom": 4.8, "centre_eV": -1.86, "lower_mark_eV": -3.8, "upper_mark_eV": -0.6}}, "shares_within_0.3_eV_of_the_valence_band_top_percent": {"S 3p": 69, "Ag 4d": 21, "La 4f": 4, "La 5d": 4, "the rest": 3}, "shares_within_0.3_eV_of_the_conduction_band_bottom_percent": {"La 5d": 77, "La 4f": 8, "S 3p": 8, "Ag 4d": 1, "the rest": 7}, "shares_of_the_highest_filled_state_percent": {"S 3p": 68, "Ag 4d": 23, "La 4f": 4, "La 5d": 3, "the rest": 2}, "shares_of_the_lowest_empty_state_percent": {"La 5d": 78, "S 3p": 8, "La 4f": 5, "Ag 4d": 1, "the rest": 7}}, "structure": {"cell": {"a": 4.219, "b": 13.938, "c": 14.466}, "sites": [["K", "4c", 0, 0.1135, 0.25], ["Ag", "4c", 0, 0.8413, 0.25], ["La", "8f", 0, 0.3674, 0.0644], ["S", "4a", 0, 0, 0], ["S", "4c", 0, 0.4434, 0.25], ["S", "8f", 0, 0.2653, 0.6086]], "relaxed_in": "r²SCAN+rVV10", "starting_structure": "a calculated one from the Alexandria database"}, "ground_state": {"method": "r²SCAN+rVV10", "program": "our DFT code", "energy_above_hull_meV_per_atom": 19, "magnetic_order": "none"}, "notes_on_the_results": {"notes": ["Part of La 5d lies far down, among the s bands, which pull its lower mark down to −11.5 eV, and can pull its centre too, which comes out at −3.17 eV, so neither is given as a value.", "The highest energy at which K 3p holds most of the states is −12.93 eV, and the next band begins 0.75 eV above that."]}, "run_times": {"this_property": ["Our DFT code, r²SCAN+rVV10 single point with density of states (16 atoms, 108 k-points, 784-point k-mesh for the density of states): 49 s on 16 vCPUs (AMD EPYC)."]}}